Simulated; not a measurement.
{"formula": "YScO3", "space_group": "P6_3cm", "property": "shifts of the vibrations at Γ with pressure", "method": {"name": "harmonic modes at Γ, from force constants by perturbation theory in r²SCAN, in cells with 2% less and more volume, with the shape and atoms relaxed", "program": "The DFT code, with our own scripts for the modes and their slopes", "known_error": "In our tests on 14 insulators without moments, half of 62 measured slopes, all under 10 cm⁻¹ per GPa, were met within 0.4, and nine in ten within 1.1."}, "notes": ["A Grüneisen parameter is −d ln ν/d ln V, and a slope is that times the frequency over the bulk modulus, both at zero pressure and 0 K.", "In our tests, two codes' Grüneisen parameters differed by up to 0.15 for lines above 170 cm⁻¹, and mostly by up to 0.4 for those from 90 to 150, and none under 90 was compared. For a line near 90 cm⁻¹ that pressure softens fast, they were −5.9 and −4.4.", "Polar modes are taken at their transverse frequencies.", "The remaining notes are on the crystal's structure and ground state.", "The gap in r²SCAN is typically 20 to 30% too narrow, by our tests."], "caution": "The crystal's structure or ground state is in some doubt; see the notes after the results.", "structure": {"cell": {"a": 6.168, "c": 12.178}, "sites": [["Y", "2a", 0, 0, 0], ["Y", "4b", "1/3", "2/3", 0.0382], ["Sc", "6c", 0.3337, 0, 0.2726], ["O", "2a", 0, 0, 0.2979], ["O", "4b", "1/3", "2/3", 0.2532], ["O", "6c", 0.3081, 0, 0.105], ["O", "6c", 0.3588, 0, 0.4392]], "relaxed_in": "r²SCAN", "starting_structure": "a calculated one from the Materials Project"}, "values": {"highest_mode_slope_cm-1_per_GPa": 5.3, "highest_mode_gruneisen_parameter": 1.21, "least_gruneisen_parameter_of_modes_from_50_cm-1": -0.1, "modes": [{"frequency_cm-1": 92, "symmetry": "E2", "allowed_in": "Raman", "gruneisen_parameter": 0.2, "slope_cm-1_per_GPa": 0.1, "kinetic_energy_and_motion": "Y 80%, O 17%"}, {"frequency_cm-1": 93, "symmetry": "B1", "allowed_in": "neither Raman nor infrared", "gruneisen_parameter": 4.9, "slope_cm-1_per_GPa": 2.8, "kinetic_energy_and_motion": "Y 79%, O 21%"}, {"frequency_cm-1": 118, "symmetry": "E2", "allowed_in": "Raman", "gruneisen_parameter": -0.1, "slope_cm-1_per_GPa": -0.1, "kinetic_energy_and_motion": "Sc 76%, O 21%"}, {"frequency_cm-1": 124, "symmetry": "A2", "allowed_in": "neither Raman nor infrared", "gruneisen_parameter": 2.1, "slope_cm-1_per_GPa": 1.6, "kinetic_energy_and_motion": "Y 94%"}, {"frequency_cm-1": 138, "symmetry": "A1", "allowed_in": "Raman and infrared", "gruneisen_parameter": 3.4, "slope_cm-1_per_GPa": 2.9, "kinetic_energy_and_motion": "Y 84%, O 16%"}, {"frequency_cm-1": 141, "symmetry": "E1", "allowed_in": "Raman and infrared", "gruneisen_parameter": 0.1, "slope_cm-1_per_GPa": 0.1, "kinetic_energy_and_motion": "Sc 54%, Y 33%"}, {"frequency_cm-1": 142, "symmetry": "B2", "allowed_in": "neither Raman nor infrared", "gruneisen_parameter": 2.0, "slope_cm-1_per_GPa": 1.8, "kinetic_energy_and_motion": "Y 93%"}, {"frequency_cm-1": 187, "symmetry": "B2", "allowed_in": "neither Raman nor infrared", "gruneisen_parameter": 2.56, "slope_cm-1_per_GPa": 3.0, "kinetic_energy_and_motion": "Y 44%, O 30%, Sc 26%"}, {"frequency_cm-1": 193, "symmetry": "E2", "allowed_in": "Raman", "gruneisen_parameter": 1.43, "slope_cm-1_per_GPa": 1.7, "kinetic_energy_and_motion": "Y 71%, Sc 25%"}, {"frequency_cm-1": 198, "symmetry": "B2", "allowed_in": "neither Raman nor infrared", "gruneisen_parameter": 1.99, "slope_cm-1_per_GPa": 2.4, "kinetic_energy_and_motion": "Y 47%, O 27%, Sc 26%"}, {"frequency_cm-1": 199, "symmetry": "E1", "allowed_in": "Raman and infrared", "gruneisen_parameter": 1.48, "slope_cm-1_per_GPa": 1.8, "kinetic_energy_and_motion": "Y 71%, Sc 25%"}, {"frequency_cm-1": 215, "symmetry": "A1", "allowed_in": "Raman and infrared", "gruneisen_parameter": 2.89, "slope_cm-1_per_GPa": 3.8, "kinetic_energy_and_motion": "O 52%, Y 44%"}, {"frequency_cm-1": 226, "symmetry": "E1", "allowed_in": "Raman and infrared", "gruneisen_parameter": 1.22, "slope_cm-1_per_GPa": 1.7, "kinetic_energy_and_motion": "Y 91%"}, {"frequency_cm-1": 227, "symmetry": "B1", "allowed_in": "neither Raman nor infrared", "gruneisen_parameter": 2.05, "slope_cm-1_per_GPa": 2.9, "kinetic_energy_and_motion": "O 78%, Y 20%"}, {"frequency_cm-1": 229, "symmetry": "E2", "allowed_in": "Raman", "gruneisen_parameter": 1.16, "slope_cm-1_per_GPa": 1.6, "kinetic_energy_and_motion": "Y 88%"}, {"frequency_cm-1": 255, "symmetry": "A1", "allowed_in": "Raman and infrared", "gruneisen_parameter": 2.6, "slope_cm-1_per_GPa": 4.1, "kinetic_energy_and_motion": "O 87%"}, {"frequency_cm-1": 265, "symmetry": "A2", "allowed_in": "neither Raman nor infrared", "gruneisen_parameter": 1.09, "slope_cm-1_per_GPa": 1.8, "kinetic_energy_and_motion": "O 97%"}, {"frequency_cm-1": 270, "symmetry": "E1", "allowed_in": "Raman and infrared", "gruneisen_parameter": 0.95, "slope_cm-1_per_GPa": 1.6, "kinetic_energy_and_motion": "Sc 55%, O 37%"}, {"frequency_cm-1": 270, "symmetry": "E2", "allowed_in": "Raman", "gruneisen_parameter": 0.95, "slope_cm-1_per_GPa": 1.6, "kinetic_energy_and_motion": "Sc 51%, O 38%"}, {"frequency_cm-1": 287, "symmetry": "B2", "allowed_in": "neither Raman nor infrared", "gruneisen_parameter": 1.61, "slope_cm-1_per_GPa": 2.9, "kinetic_energy_and_motion": "O 91%"}, {"frequency_cm-1": 294, "symmetry": "E1", "allowed_in": "Raman and infrared", "gruneisen_parameter": 1.07, "slope_cm-1_per_GPa": 1.9, "kinetic_energy_and_motion": "O 49%, Sc 26%, Y 25%"}, {"frequency_cm-1": 296, "symmetry": "E2", "allowed_in": "Raman", "gruneisen_parameter": 0.91, "slope_cm-1_per_GPa": 1.7, "kinetic_energy_and_motion": "Sc 42%, O 33%, Y 25%"}, {"frequency_cm-1": 300, "symmetry": "A2", "allowed_in": "neither Raman nor infrared", "gruneisen_parameter": 2.21, "slope_cm-1_per_GPa": 4.1, "kinetic_energy_and_motion": "O 71%, Sc 24%"}, {"frequency_cm-1": 306, "symmetry": "E1", "allowed_in": "Raman and infrared", "gruneisen_parameter": 1.7, "slope_cm-1_per_GPa": 3.2, "kinetic_energy_and_motion": "O 62%, Sc 21%, Y 17%"}, {"frequency_cm-1": 309, "symmetry": "E2", "allowed_in": "Raman", "gruneisen_parameter": 1.92, "slope_cm-1_per_GPa": 3.7, "kinetic_energy_and_motion": "O 79%, Y 16%"}, {"frequency_cm-1": 310, "symmetry": "B2", "allowed_in": "neither Raman nor infrared", "gruneisen_parameter": 2.0, "slope_cm-1_per_GPa": 3.8, "kinetic_energy_and_motion": "O 73%, Sc 22%"}, {"frequency_cm-1": 337, "symmetry": "A1", "allowed_in": "Raman and infrared", "gruneisen_parameter": 1.18, "slope_cm-1_per_GPa": 2.5, "kinetic_energy_and_motion": "Sc 89%"}, {"frequency_cm-1": 347, "symmetry": "E1", "allowed_in": "Raman and infrared", "gruneisen_parameter": 1.87, "slope_cm-1_per_GPa": 4.0, "kinetic_energy_and_motion": "O 59%, Sc 40%"}, {"frequency_cm-1": 349, "symmetry": "E2", "allowed_in": "Raman", "gruneisen_parameter": 1.9, "slope_cm-1_per_GPa": 4.1, "kinetic_energy_and_motion": "O 61%, Sc 39%"}, {"frequency_cm-1": 350, "symmetry": "B1", "allowed_in": "neither Raman nor infrared", "gruneisen_parameter": 1.22, "slope_cm-1_per_GPa": 2.6, "kinetic_energy_and_motion": "Sc 91%"}, {"frequency_cm-1": 366, "symmetry": "E2", "allowed_in": "Raman", "gruneisen_parameter": 1.77, "slope_cm-1_per_GPa": 4.0, "kinetic_energy_and_motion": "O 85%"}, {"frequency_cm-1": 377, "symmetry": "E1", "allowed_in": "Raman and infrared", "gruneisen_parameter": 1.68, "slope_cm-1_per_GPa": 3.9, "kinetic_energy_and_motion": "O 89%"}, {"frequency_cm-1": 379, "symmetry": "B2", "allowed_in": "neither Raman nor infrared", "gruneisen_parameter": 0.56, "slope_cm-1_per_GPa": 1.3, "kinetic_energy_and_motion": "Sc 58%, O 40%"}, {"frequency_cm-1": 390, "symmetry": "A2", "allowed_in": "neither Raman nor infrared", "gruneisen_parameter": 0.84, "slope_cm-1_per_GPa": 2.0, "kinetic_energy_and_motion": "Sc 69%, O 30%"}, {"frequency_cm-1": 393, "symmetry": "B1", "allowed_in": "neither Raman nor infrared", "gruneisen_parameter": 1.07, "slope_cm-1_per_GPa": 2.6, "kinetic_energy_and_motion": "O 100%"}, {"frequency_cm-1": 393, "symmetry": "E1", "allowed_in": "Raman and infrared", "gruneisen_parameter": 1.49, "slope_cm-1_per_GPa": 3.6, "kinetic_energy_and_motion": "O 96%"}, {"frequency_cm-1": 399, "symmetry": "E2", "allowed_in": "Raman", "gruneisen_parameter": 1.35, "slope_cm-1_per_GPa": 3.3, "kinetic_energy_and_motion": "O 94%"}, {"frequency_cm-1": 405, "symmetry": "A1", "allowed_in": "Raman and infrared", "gruneisen_parameter": 1.91, "slope_cm-1_per_GPa": 4.8, "kinetic_energy_and_motion": "O 57%, Sc 42%; stretches Sc–O"}, {"frequency_cm-1": 409, "symmetry": "A1", "allowed_in": "Raman and infrared", "gruneisen_parameter": 1.26, "slope_cm-1_per_GPa": 3.2, "kinetic_energy_and_motion": "O 89%"}, {"frequency_cm-1": 439, "symmetry": "E2", "allowed_in": "Raman", "gruneisen_parameter": 1.96, "slope_cm-1_per_GPa": 5.3, "kinetic_energy_and_motion": "O 97%; stretches Sc–O"}, {"frequency_cm-1": 442, "symmetry": "A1", "allowed_in": "Raman and infrared", "gruneisen_parameter": 0.57, "slope_cm-1_per_GPa": 1.6, "kinetic_energy_and_motion": "O 69%, Sc 22%"}, {"frequency_cm-1": 443, "symmetry": "E1", "allowed_in": "Raman and infrared", "gruneisen_parameter": 1.87, "slope_cm-1_per_GPa": 5.1, "kinetic_energy_and_motion": "O 98%; stretches Sc–O"}, {"frequency_cm-1": 451, "symmetry": "B2", "allowed_in": "neither Raman nor infrared", "gruneisen_parameter": 0.91, "slope_cm-1_per_GPa": 2.5, "kinetic_energy_and_motion": "O 74%, Sc 26%"}, {"frequency_cm-1": 467, "symmetry": "E2", "allowed_in": "Raman", "gruneisen_parameter": 1.52, "slope_cm-1_per_GPa": 4.4, "kinetic_energy_and_motion": "O 91%; stretches Sc–O"}, {"frequency_cm-1": 470, "symmetry": "E1", "allowed_in": "Raman and infrared", "gruneisen_parameter": 1.57, "slope_cm-1_per_GPa": 4.6, "kinetic_energy_and_motion": "O 90%; stretches Sc–O"}, {"frequency_cm-1": 488, "symmetry": "E1", "allowed_in": "Raman and infrared", "gruneisen_parameter": 1.76, "slope_cm-1_per_GPa": 5.3, "kinetic_energy_and_motion": "O 88%; stretches Sc–O"}, {"frequency_cm-1": 496, "symmetry": "E2", "allowed_in": "Raman", "gruneisen_parameter": 1.78, "slope_cm-1_per_GPa": 5.5, "kinetic_energy_and_motion": "O 86%; stretches Sc–O"}, {"frequency_cm-1": 503, "symmetry": "B1", "allowed_in": "neither Raman nor infrared", "gruneisen_parameter": 0.96, "slope_cm-1_per_GPa": 3.0, "kinetic_energy_and_motion": "O 93%"}, {"frequency_cm-1": 506, "symmetry": "B2", "allowed_in": "neither Raman nor infrared", "gruneisen_parameter": 0.99, "slope_cm-1_per_GPa": 3.1, "kinetic_energy_and_motion": "O 99%"}, {"frequency_cm-1": 506, "symmetry": "E2", "allowed_in": "Raman", "gruneisen_parameter": 1.8, "slope_cm-1_per_GPa": 5.6, "kinetic_energy_and_motion": "O 87%; stretches Sc–O"}, {"frequency_cm-1": 509, "symmetry": "E1", "allowed_in": "Raman and infrared", "gruneisen_parameter": 1.79, "slope_cm-1_per_GPa": 5.6, "kinetic_energy_and_motion": "O 85%; stretches Sc–O"}, {"frequency_cm-1": 509, "symmetry": "A2", "allowed_in": "neither Raman nor infrared", "gruneisen_parameter": 1.0, "slope_cm-1_per_GPa": 3.1, "kinetic_energy_and_motion": "O 99%"}, {"frequency_cm-1": 526, "symmetry": "A1", "allowed_in": "Raman and infrared", "gruneisen_parameter": 1.35, "slope_cm-1_per_GPa": 4.4, "kinetic_energy_and_motion": "O 92%"}, {"frequency_cm-1": 619, "symmetry": "E2", "allowed_in": "Raman", "gruneisen_parameter": 1.25, "slope_cm-1_per_GPa": 4.8, "kinetic_energy_and_motion": "O 100%; stretches Sc–O"}, {"frequency_cm-1": 620, "symmetry": "E1", "allowed_in": "Raman and infrared", "gruneisen_parameter": 1.26, "slope_cm-1_per_GPa": 4.8, "kinetic_energy_and_motion": "O 100%; stretches Sc–O"}, {"frequency_cm-1": 637, "symmetry": "A1", "allowed_in": "Raman and infrared", "gruneisen_parameter": 1.19, "slope_cm-1_per_GPa": 4.7, "kinetic_energy_and_motion": "O 100%; stretches Sc–O"}, {"frequency_cm-1": 655, "symmetry": "B2", "allowed_in": "neither Raman nor infrared", "gruneisen_parameter": 1.21, "slope_cm-1_per_GPa": 4.9, "kinetic_energy_and_motion": "O 92%; stretches Sc–O"}, {"frequency_cm-1": 706, "symmetry": "B2", "allowed_in": "neither Raman nor infrared", "gruneisen_parameter": 1.21, "slope_cm-1_per_GPa": 5.3, "kinetic_energy_and_motion": "O 71%, Sc 29%; stretches Sc–O"}], "bulk_modulus_GPa": 162, "percent_change_of_axes_for_1_percent_of_volume": {"a": 0.34, "c": 0.32}}, "ground_state": {"method": "r²SCAN", "program": "dft", "energy_above_hull_meV_per_atom": 24, "magnetic_order": "none"}, "notes_on_the_results": {"notes": ["A separate calculation of its harmonic spectrum, by frozen waves, found no imaginary mode at its own wavevectors.", "The remaining notes are on the crystal's structure and ground state.", "Another structure of this formula, one from the Materials Project in space group Pnma, lies 9 meV per atom below the crystal."]}, "run_times": {"this_property": ["r²SCAN relaxation in a fixed cell, 5 runs (30 atoms, 108 k-points): from 14 s (2 steps) to 27 s (4 steps) on 16 vCPUs (AMD EPYC), summing to 1.8 min.", "r²SCAN DFPT Γ-point phonons with their ground state, 3 runs (30 atoms, 32 k-points): 48 to 56 s each on 16 vCPUs (AMD EPYC), summing to 2.6 min.", "Together these used 70 vCPU-minutes."]}}